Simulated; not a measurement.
{"formula": "TaPt9Sn2", "space_group": "P4/mmm", "property": "optical response and colour of a metal", "method": {"name": "r²SCAN", "program": "dft", "known_error": "In our tests on 21 metals, its reflectance near 633 nm missed the measured one by 4 percentage points in the median, but by 19 to 28 in copper, TiN and AuAl₂, and in an earlier test by 38 in VN."}, "notes": ["The spectrum is that of independent particles, without local fields or spin–orbit coupling. The free electrons' damping isn't calculated, but taken as 0.1 eV. The transitions between bands are smeared by 0.1 eV, and their lifetimes, which would smooth peaks and dips, are left out.", "A reflectance is a flat surface's at normal incidence, and the colour is that of its mirror reflection in daylight. They and ε are means over polarisations. The film is free-standing and has that mean ε, and the sunlight is AM1.5G. The sphere is far smaller than the wavelength, and a value for a range is a mean over photon energy.", "The lowest plasmon is taken as the first energy at which ε₁ rises through zero with an ε₂ under 2, or under 5 if that zero is sharp. The strongest peak of energy loss can lie far higher. Over 8 eV ε₁ often grazes zero, so the plasmon can be many eV wide, and another zero could have counted. Its energy hasn't been tested against measurement."], "structure": {"cell": {"a": 4, "c": 12.095}, "sites": [["Ta", "1a", 0, 0, 0], ["Pt", "1c", 0.5, 0.5, 0], ["Pt", "2e", 0, 0.5, 0.5], ["Pt", "2h", 0.5, 0.5, 0.3285], ["Pt", "4i", 0, 0.5, 0.1572], ["Sn", "2g", 0, 0, 0.3354]], "relaxed_in": "r²SCAN", "starting_structure": "a guess, made by putting other elements into a known structure and scaling its cell"}, "values": {"unscreened_plasma_energy_of_free_electrons_eV": 2.34, "least_unscreened_plasma_energy_over_polarisations_eV": 2.07, "polarisation_of_plasmon_and_onset": "across c", "lowest_plasmon_eV": 23.07, "interband_onset_eV": null, "reflectance_percent": {"450 nm": 59, "550 nm": 60, "633 nm": 57, "650 nm": 57}, "permittivity_at_633_nm": {"ε1": 20, "ε2": 33}, "interband_ε2": {"0.5 eV": 24, "0.75 eV": 24, "1 eV": 23, "1.25 eV": 33, "1.5 eV": 29, "2 eV": 35, "3 eV": 21, "5 eV": 8.7}, "colour_CIELAB": {"L*": 81, "a*": -1, "b*": 0, "C*": 1}, "sunlight_absorbed_by_an_opaque_piece_percent": 43, "daylight_through_a_10_nm_film_percent": 11, "width_of_hyperbolic_range_eV": 0.0, "absorption_of_a_small_sphere_in_water_um2_per_um3": {"400 to 700 nm": 8.6, "700 to 1350 nm": 2.7}, "mean_interband_ε2_from_800_to_2500_nm": 27}, "ground_state": {"method": "r²SCAN", "program": "dft", "energy_above_hull_meV_per_atom": 14, "magnetic_order": "none"}, "notes_on_the_results": {"notes": ["The free electrons' plasma energy is 2.34 eV (2.5 across c and 2.1 along c). The plasmon is given for light polarised across c, where the crystal conducts best. That polarisation's ε₁ first rises through zero at 0.37 eV, but with an ε₂ of 26 that is too damped to count as a plasmon. The lowest zero that is sharp, or has little loss, is the plasmon at 23.07 eV.", "Up to 8 eV, the mean ε₂ of the transitions between bands has local peaks of 35 at 1.3 eV and 36 at 2.2 eV. For light polarised across c, the ε₂ of the transitions between bands is already over 1 at 0.3 eV, the lowest energy that is looked at, so no onset is given. A clear window, in which it stays under 1 just above the plasmon, is looked for only where the plasmon lies under 5 eV.", "At 633 nm, depending on the polarisation, it reflects 58% across c and 55% along c, a contrast of 3 points.", "The absorption of a small sphere of it in water has no strong, clear peak between 0.5 and 5 eV, but rises to 60 μm² per μm³ by 5 eV. The sphere's plasmon needs ε₁ near −3.5 and a small ε₂.", "From 2.56 eV to 3.95 eV, ε₁ is negative for one polarisation and positive for another, and that is the widest of several such stretches. But to count as hyperbolic it has to be larger in size than ε₂ in both, and no such range is 0.05 eV wide. Within that stretch it comes nearest at 3.32 eV, where ε is −4.3 + 17i across c and 2.5 + 18i along c."]}, "run_times": {"this_property": ["r²SCAN single point with independent-particle optics (12 atoms, 324 k-points, 162-point k-mesh for the optics, 212 bands, k·p interpolation between the k-points): 2.4 min on 4 vCPUs (Intel Xeon)."]}}